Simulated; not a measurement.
{"formula": "Sr2CoMoO6", "space_group": "C2/m", "property": "magnetic ground state among collinear orders", "method": {"name": "r²SCAN+U (U = 2.3 eV on Co and 2.7 eV on Mo)", "program": "dft", "known_error": "On oxides and halides with a U in our tests, it told rightly whether a magnet has a net moment or is an antiferromagnet in 158 of 184, missed measured ordered moments by 0.3 μB on average, and gave an order to 10 of 11 that really have none. Its competing phases and elements may have used any of our builds. Put on one zero, their energies agreed within 0.13 meV per atom in nine of ten, but about one magnetic run in fifty ended in another state."}, "notes": ["The moments are spins alone, and a site's is that within a sphere whose radius is about 0.4 of its atom's shortest bond.", "A label such as O2 counts that element's sites, in the structure's order.", "In our tests on oxides, the gap in r²SCAN with a U missed measured ones by 0.5 eV on average, and was about as often too wide as too narrow.", "With a U, an order of the d orbitals can distort a crystal far more than it really does."], "caution": "Some of these results are doubtful; see the notes after them.", "structure": {"cell": {"a": 9.689, "b": 5.58, "c": 5.632, "beta": 125.52}, "sites": [["Sr", "4i", 0.2512, 0, 0.7553], ["Co", "2a", 0, 0, 0], ["Mo", "2d", 0, 0.5, 0.5], ["O", "4i", 0.2603, 0, 0.3149], ["O", "8j", 0.0289, 0.2593, 0.7677]], "relaxed_in": "r²SCAN+U (U = 2.3 eV on Co and 2.7 eV on Mo)", "starting_structure": "a calculated one from the Materials Project"}, "values": {"magnetic_order": "antiferromagnetic", "kind_of_order_is_decided_in_this_method": true, "net_moment_μB_per_formula_unit": 0.0, "site_moments_μB": {"Co": [2.61, -2.61], "O2": [0.03, -0.03]}, "list_of_orders": [{"order": "the ground state's order (spins opposed in 3/5 of the Co–Co pairs at 5.59 Å and none at 5.63 Å)", "energy_meV_per_magnetic_atom": -12.0}, {"order": "spins opposed in 2/5 of the Co–Co pairs at 5.59 Å and all at 5.63 Å", "energy_meV_per_magnetic_atom": -12.0}, {"order": "spins opposed in 4/5 of the Co–Co pairs at 5.59 Å and none at 5.63 Å", "energy_meV_per_magnetic_atom": -1.8}, {"order": "spins opposed in 3/5 of the Co–Co pairs at 5.59 Å and all at 5.63 Å", "energy_meV_per_magnetic_atom": -1.4}, {"order": "parallel spins", "energy_meV_per_magnetic_atom": 0}]}, "ground_state": {"method": "r²SCAN+U", "program": "dft", "energy_above_hull_meV_per_atom": 0}, "notes_on_the_results": {"notes": ["By their coarse meshes of k-points, the list's energies can be several meV off.", "The crystal's relaxation began in space group I4/mmm with 10 atoms in the primitive cell, and didn't keep that symmetry.", "Spins are opposed in 3/5 of the Co–Co pairs at 5.59 Å and in none at 5.63 Å. The spins form alternating (1 −1 0) layers, 4.6 Å apart. In the usual tetragonal axes of the undistorted crystal, they are (101) layers.", "This is the lowest state found from seven collinear starts. The list's distances and energies, per Co, are from rougher runs with fewer k-points, on the structure relaxed from parallel spins. With the full k-points, and relaxed only where that promised a gain, this state lies 12.0 meV per Co below parallel spins. Relaxing this order promised next to no gain, so its structure is the one to which the parallel start relaxed. The list leaves out the state without moments, which lies at +1907.", "The electrons with a U may settle in several states, and this is the lowest that a search found in this cell. The orbitals with a U have less symmetry than the starting structure, and the atoms were free to follow."]}}